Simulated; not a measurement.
{"formula": "Sn2O(CN2)", "space_group": "Pccn", "property": "shifts of the vibrations at Γ with pressure", "method": {"name": "harmonic modes at Γ, from force constants by perturbation theory in r²SCAN, in cells with 2% less and more volume, with the shape and atoms relaxed", "program": "The DFT code, with our own scripts for the modes and their slopes", "known_error": "In our tests on 14 insulators without moments, half of 62 measured slopes, all under 10 cm⁻¹ per GPa, were met within 0.4, and nine in ten within 1.1."}, "notes": ["A Grüneisen parameter is −d ln ν/d ln V, and a slope is that times the frequency over the bulk modulus, both at zero pressure and 0 K.", "Under 50 cm⁻¹ neither a Grüneisen parameter nor a slope counts as a value, since a small error in the forces can change them much.", "In our tests, two codes' Grüneisen parameters differed by up to 0.15 for lines above 170 cm⁻¹, and mostly by up to 0.4 for those from 90 to 150, and none under 90 was compared. For a line near 90 cm⁻¹ that pressure softens fast, they were −5.9 and −4.4.", "Polar modes are taken at their transverse frequencies.", "The values leave out spin–orbit coupling.", "The remaining notes are on the crystal's structure and ground state.", "The gap in r²SCAN is typically 20 to 30% too narrow, by our tests."], "values": {"highest_mode_slope_cm-1_per_GPa": 3.5, "highest_mode_gruneisen_parameter": 0.04, "least_gruneisen_parameter_of_modes_from_50_cm-1": -0.16, "modes": [{"frequency_cm-1": 39, "symmetry": "Au", "allowed_in": "neither Raman nor infrared", "gruneisen_parameter": null, "slope_cm-1_per_GPa": null, "kinetic_energy_and_motion": "Sn 76%, N 17%"}, {"frequency_cm-1": 41, "symmetry": "B2u", "allowed_in": "infrared", "gruneisen_parameter": null, "slope_cm-1_per_GPa": null, "kinetic_energy_and_motion": "Sn 93%"}, {"frequency_cm-1": 45, "symmetry": "Ag", "allowed_in": "Raman", "gruneisen_parameter": null, "slope_cm-1_per_GPa": null, "kinetic_energy_and_motion": "Sn 94%"}, {"frequency_cm-1": 59, "symmetry": "B3u", "allowed_in": "infrared", "gruneisen_parameter": 1.8, "slope_cm-1_per_GPa": 4.8, "kinetic_energy_and_motion": "Sn 95%"}, {"frequency_cm-1": 60, "symmetry": "B2g", "allowed_in": "Raman", "gruneisen_parameter": 0.5, "slope_cm-1_per_GPa": 1.4, "kinetic_energy_and_motion": "Sn 91%"}, {"frequency_cm-1": 71, "symmetry": "B3g", "allowed_in": "Raman", "gruneisen_parameter": 0.8, "slope_cm-1_per_GPa": 2.6, "kinetic_energy_and_motion": "Sn 98%"}, {"frequency_cm-1": 76, "symmetry": "B2g", "allowed_in": "Raman", "gruneisen_parameter": 1.0, "slope_cm-1_per_GPa": 3.5, "kinetic_energy_and_motion": "Sn 93%"}, {"frequency_cm-1": 79, "symmetry": "B1g", "allowed_in": "Raman", "gruneisen_parameter": 1.0, "slope_cm-1_per_GPa": 3.5, "kinetic_energy_and_motion": "Sn 87%"}, {"frequency_cm-1": 80, "symmetry": "B3g", "allowed_in": "Raman", "gruneisen_parameter": 0.0, "slope_cm-1_per_GPa": 0.0, "kinetic_energy_and_motion": "Sn 74%, N 20%"}, {"frequency_cm-1": 88, "symmetry": "B3u", "allowed_in": "infrared", "gruneisen_parameter": 1.7, "slope_cm-1_per_GPa": 6.6, "kinetic_energy_and_motion": "Sn 67%, N 16%"}, {"frequency_cm-1": 98, "symmetry": "B2u", "allowed_in": "infrared", "gruneisen_parameter": 1.0, "slope_cm-1_per_GPa": 4.3, "kinetic_energy_and_motion": "N 50%, Sn 26%, C 20%; shifts CN₂ groups"}, {"frequency_cm-1": 100, "symmetry": "B2g", "allowed_in": "Raman", "gruneisen_parameter": 0.6, "slope_cm-1_per_GPa": 2.6, "kinetic_energy_and_motion": "Sn 67%, N 25%"}, {"frequency_cm-1": 105, "symmetry": "Au", "allowed_in": "neither Raman nor infrared", "gruneisen_parameter": 0.6, "slope_cm-1_per_GPa": 2.6, "kinetic_energy_and_motion": "Sn 91%"}, {"frequency_cm-1": 105, "symmetry": "B1u", "allowed_in": "infrared", "gruneisen_parameter": 1.4, "slope_cm-1_per_GPa": 6.8, "kinetic_energy_and_motion": "Sn 47%, N 38%"}, {"frequency_cm-1": 113, "symmetry": "B1u", "allowed_in": "infrared", "gruneisen_parameter": 0.7, "slope_cm-1_per_GPa": 3.7, "kinetic_energy_and_motion": "Sn 62%, N 27%"}, {"frequency_cm-1": 114, "symmetry": "B1g", "allowed_in": "Raman", "gruneisen_parameter": 0.3, "slope_cm-1_per_GPa": 1.6, "kinetic_energy_and_motion": "Sn 89%"}, {"frequency_cm-1": 123, "symmetry": "B2u", "allowed_in": "infrared", "gruneisen_parameter": 1.0, "slope_cm-1_per_GPa": 5.3, "kinetic_energy_and_motion": "N 44%, O 22%, C 18%; shifts CN₂ groups"}, {"frequency_cm-1": 135, "symmetry": "Ag", "allowed_in": "Raman", "gruneisen_parameter": 0.7, "slope_cm-1_per_GPa": 4.3, "kinetic_energy_and_motion": "Sn 59%, N 38%"}, {"frequency_cm-1": 150, "symmetry": "B3u", "allowed_in": "infrared", "gruneisen_parameter": 0.8, "slope_cm-1_per_GPa": 5.3, "kinetic_energy_and_motion": "N 44%, Sn 35%, C 17%; shifts CN₂ groups"}, {"frequency_cm-1": 152, "symmetry": "Au", "allowed_in": "neither Raman nor infrared", "gruneisen_parameter": 0.8, "slope_cm-1_per_GPa": 5.5, "kinetic_energy_and_motion": "Sn 56%, N 30%"}, {"frequency_cm-1": 153, "symmetry": "B3g", "allowed_in": "Raman", "gruneisen_parameter": 0.8, "slope_cm-1_per_GPa": 5.8, "kinetic_energy_and_motion": "Sn 89%"}, {"frequency_cm-1": 154, "symmetry": "B2u", "allowed_in": "infrared", "gruneisen_parameter": 0.2, "slope_cm-1_per_GPa": 1.4, "kinetic_energy_and_motion": "Sn 67%, N 22%"}, {"frequency_cm-1": 157, "symmetry": "Ag", "allowed_in": "Raman", "gruneisen_parameter": 1.2, "slope_cm-1_per_GPa": 8.7, "kinetic_energy_and_motion": "Sn 65%, N 35%"}, {"frequency_cm-1": 164, "symmetry": "B1g", "allowed_in": "Raman", "gruneisen_parameter": 0.3, "slope_cm-1_per_GPa": 2.1, "kinetic_energy_and_motion": "Sn 78%, N 20%"}, {"frequency_cm-1": 169, "symmetry": "B2g", "allowed_in": "Raman", "gruneisen_parameter": 0.2, "slope_cm-1_per_GPa": 1.3, "kinetic_energy_and_motion": "N 61%, Sn 31%; turns CN₂ groups"}, {"frequency_cm-1": 171, "symmetry": "B3g", "allowed_in": "Raman", "gruneisen_parameter": 0.27, "slope_cm-1_per_GPa": 2.1, "kinetic_energy_and_motion": "N 64%, Sn 29%; turns CN₂ groups"}, {"frequency_cm-1": 189, "symmetry": "Au", "allowed_in": "neither Raman nor infrared", "gruneisen_parameter": 0.55, "slope_cm-1_per_GPa": 4.6, "kinetic_energy_and_motion": "Sn 60%, N 29%"}, {"frequency_cm-1": 193, "symmetry": "B1u", "allowed_in": "infrared", "gruneisen_parameter": 0.3, "slope_cm-1_per_GPa": 2.6, "kinetic_energy_and_motion": "Sn 79%"}, {"frequency_cm-1": 200, "symmetry": "B1u", "allowed_in": "infrared", "gruneisen_parameter": 1.27, "slope_cm-1_per_GPa": 11.3, "kinetic_energy_and_motion": "N 53%, C 29%; shifts CN₂ groups"}, {"frequency_cm-1": 202, "symmetry": "Ag", "allowed_in": "Raman", "gruneisen_parameter": 0.46, "slope_cm-1_per_GPa": 4.1, "kinetic_energy_and_motion": "Sn 61%, N 29%"}, {"frequency_cm-1": 206, "symmetry": "B1g", "allowed_in": "Raman", "gruneisen_parameter": 0.16, "slope_cm-1_per_GPa": 1.5, "kinetic_energy_and_motion": "N 62%, Sn 37%; turns CN₂ groups"}, {"frequency_cm-1": 240, "symmetry": "B3g", "allowed_in": "Raman", "gruneisen_parameter": 0.48, "slope_cm-1_per_GPa": 5.1, "kinetic_energy_and_motion": "O 58%, N 40%; stretches Sn–O and Sn–N"}, {"frequency_cm-1": 243, "symmetry": "B3u", "allowed_in": "infrared", "gruneisen_parameter": 1.04, "slope_cm-1_per_GPa": 11.2, "kinetic_energy_and_motion": "N 45%, C 26%, O 25%; shifts CN₂ groups"}, {"frequency_cm-1": 261, "symmetry": "B3u", "allowed_in": "infrared", "gruneisen_parameter": 0.77, "slope_cm-1_per_GPa": 9.0, "kinetic_energy_and_motion": "N 59%, C 23%, O 18%; shifts CN₂ groups"}, {"frequency_cm-1": 271, "symmetry": "Au", "allowed_in": "neither Raman nor infrared", "gruneisen_parameter": 1.4, "slope_cm-1_per_GPa": 16.9, "kinetic_energy_and_motion": "N 62%, C 34%; shifts CN₂ groups"}, {"frequency_cm-1": 279, "symmetry": "Ag", "allowed_in": "Raman", "gruneisen_parameter": 0.79, "slope_cm-1_per_GPa": 9.8, "kinetic_energy_and_motion": "N 68%, O 19%; turns CN₂ groups"}, {"frequency_cm-1": 279, "symmetry": "B2g", "allowed_in": "Raman", "gruneisen_parameter": 0.55, "slope_cm-1_per_GPa": 6.9, "kinetic_energy_and_motion": "O 53%, N 41%"}, {"frequency_cm-1": 283, "symmetry": "B2u", "allowed_in": "infrared", "gruneisen_parameter": 0.48, "slope_cm-1_per_GPa": 6.0, "kinetic_energy_and_motion": "N 48%, C 29%; shifts CN₂ groups"}, {"frequency_cm-1": 290, "symmetry": "Au", "allowed_in": "neither Raman nor infrared", "gruneisen_parameter": 0.41, "slope_cm-1_per_GPa": 5.3, "kinetic_energy_and_motion": "N 59%, C 26%; shifts CN₂ groups"}, {"frequency_cm-1": 292, "symmetry": "B2u", "allowed_in": "infrared", "gruneisen_parameter": 0.3, "slope_cm-1_per_GPa": 3.9, "kinetic_energy_and_motion": "O 66%, N 22%; stretches Sn–O"}, {"frequency_cm-1": 324, "symmetry": "B3u", "allowed_in": "infrared", "gruneisen_parameter": 0.03, "slope_cm-1_per_GPa": 0.4, "kinetic_energy_and_motion": "O 44%, N 27%, C 15%"}, {"frequency_cm-1": 330, "symmetry": "B3g", "allowed_in": "Raman", "gruneisen_parameter": 0.48, "slope_cm-1_per_GPa": 7.1, "kinetic_energy_and_motion": "N 64%, O 34%; turns CN₂ groups"}, {"frequency_cm-1": 334, "symmetry": "B1u", "allowed_in": "infrared", "gruneisen_parameter": 0.27, "slope_cm-1_per_GPa": 4.0, "kinetic_energy_and_motion": "O 46%, N 27%, C 16%; stretches Sn–O"}, {"frequency_cm-1": 349, "symmetry": "B1g", "allowed_in": "Raman", "gruneisen_parameter": 0.82, "slope_cm-1_per_GPa": 12.8, "kinetic_energy_and_motion": "N 89%; turns CN₂ groups"}, {"frequency_cm-1": 356, "symmetry": "B2g", "allowed_in": "Raman", "gruneisen_parameter": 0.33, "slope_cm-1_per_GPa": 5.3, "kinetic_energy_and_motion": "N 64%, O 30%; turns CN₂ groups"}, {"frequency_cm-1": 358, "symmetry": "Ag", "allowed_in": "Raman", "gruneisen_parameter": 0.22, "slope_cm-1_per_GPa": 3.6, "kinetic_energy_and_motion": "O 65%, N 28%; stretches Sn–O"}, {"frequency_cm-1": 367, "symmetry": "B1u", "allowed_in": "infrared", "gruneisen_parameter": 0.32, "slope_cm-1_per_GPa": 5.3, "kinetic_energy_and_motion": "N 38%, O 34%, C 17%; shifts CN₂ groups"}, {"frequency_cm-1": 509, "symmetry": "Au", "allowed_in": "neither Raman nor infrared", "gruneisen_parameter": 0.41, "slope_cm-1_per_GPa": 9.3, "kinetic_energy_and_motion": "O 92%; stretches Sn–O"}, {"frequency_cm-1": 512, "symmetry": "B1g", "allowed_in": "Raman", "gruneisen_parameter": 0.41, "slope_cm-1_per_GPa": 9.4, "kinetic_energy_and_motion": "O 92%; stretches Sn–O"}, {"frequency_cm-1": 516, "symmetry": "B3u", "allowed_in": "infrared", "gruneisen_parameter": 0.22, "slope_cm-1_per_GPa": 5.2, "kinetic_energy_and_motion": "O 91%; stretches Sn–O"}, {"frequency_cm-1": 518, "symmetry": "B2g", "allowed_in": "Raman", "gruneisen_parameter": 0.12, "slope_cm-1_per_GPa": 2.9, "kinetic_energy_and_motion": "O 90%; stretches Sn–O"}, {"frequency_cm-1": 539, "symmetry": "B2u", "allowed_in": "infrared", "gruneisen_parameter": 0.21, "slope_cm-1_per_GPa": 5.1, "kinetic_energy_and_motion": "O 85%; stretches Sn–O"}, {"frequency_cm-1": 566, "symmetry": "B3g", "allowed_in": "Raman", "gruneisen_parameter": 0.1, "slope_cm-1_per_GPa": 2.5, "kinetic_energy_and_motion": "O 94%; stretches Sn–O"}, {"frequency_cm-1": 580, "symmetry": "B3u", "allowed_in": "infrared", "gruneisen_parameter": -0.16, "slope_cm-1_per_GPa": -4.1, "kinetic_energy_and_motion": "C 73%, N 27%; bends CN₂ groups"}, {"frequency_cm-1": 581, "symmetry": "Au", "allowed_in": "neither Raman nor infrared", "gruneisen_parameter": -0.16, "slope_cm-1_per_GPa": -4.0, "kinetic_energy_and_motion": "C 73%, N 27%; bends CN₂ groups"}, {"frequency_cm-1": 585, "symmetry": "B2u", "allowed_in": "infrared", "gruneisen_parameter": -0.13, "slope_cm-1_per_GPa": -3.3, "kinetic_energy_and_motion": "C 69%, N 28%; bends CN₂ groups"}, {"frequency_cm-1": 587, "symmetry": "B1u", "allowed_in": "infrared", "gruneisen_parameter": -0.13, "slope_cm-1_per_GPa": -3.3, "kinetic_energy_and_motion": "C 72%, N 28%; bends CN₂ groups"}, {"frequency_cm-1": 675, "symmetry": "B1u", "allowed_in": "infrared", "gruneisen_parameter": -0.01, "slope_cm-1_per_GPa": -0.3, "kinetic_energy_and_motion": "C 61%, N 39%; bends CN₂ groups"}, {"frequency_cm-1": 675, "symmetry": "B2u", "allowed_in": "infrared", "gruneisen_parameter": -0.01, "slope_cm-1_per_GPa": -0.2, "kinetic_energy_and_motion": "C 61%, N 39%; bends CN₂ groups"}, {"frequency_cm-1": 676, "symmetry": "B3u", "allowed_in": "infrared", "gruneisen_parameter": 0.0, "slope_cm-1_per_GPa": 0.0, "kinetic_energy_and_motion": "C 61%, N 39%; bends CN₂ groups"}, {"frequency_cm-1": 676, "symmetry": "Au", "allowed_in": "neither Raman nor infrared", "gruneisen_parameter": 0.0, "slope_cm-1_per_GPa": 0.1, "kinetic_energy_and_motion": "C 61%, N 39%; bends CN₂ groups"}, {"frequency_cm-1": 1342, "symmetry": "B2g", "allowed_in": "Raman", "gruneisen_parameter": 0.04, "slope_cm-1_per_GPa": 2.3, "kinetic_energy_and_motion": "N 100%; stretches C–N symmetrically"}, {"frequency_cm-1": 1342, "symmetry": "B1g", "allowed_in": "Raman", "gruneisen_parameter": 0.04, "slope_cm-1_per_GPa": 2.4, "kinetic_energy_and_motion": "N 100%; stretches C–N symmetrically"}, {"frequency_cm-1": 1344, "symmetry": "B3g", "allowed_in": "Raman", "gruneisen_parameter": 0.04, "slope_cm-1_per_GPa": 2.3, "kinetic_energy_and_motion": "N 100%; stretches C–N symmetrically"}, {"frequency_cm-1": 1344, "symmetry": "Ag", "allowed_in": "Raman", "gruneisen_parameter": 0.04, "slope_cm-1_per_GPa": 2.4, "kinetic_energy_and_motion": "N 100%; stretches C–N symmetrically"}, {"frequency_cm-1": 2025, "symmetry": "B3u", "allowed_in": "infrared", "gruneisen_parameter": 0.11, "slope_cm-1_per_GPa": 9.6, "kinetic_energy_and_motion": "C 73%, N 27%; stretches C–N antisymmetrically"}, {"frequency_cm-1": 2029, "symmetry": "Au", "allowed_in": "neither Raman nor infrared", "gruneisen_parameter": 0.1, "slope_cm-1_per_GPa": 9.0, "kinetic_energy_and_motion": "C 73%, N 27%; stretches C–N antisymmetrically"}, {"frequency_cm-1": 2084, "symmetry": "B2u", "allowed_in": "infrared", "gruneisen_parameter": 0.05, "slope_cm-1_per_GPa": 4.5, "kinetic_energy_and_motion": "C 72%, N 28%; stretches C–N antisymmetrically"}, {"frequency_cm-1": 2163, "symmetry": "B1u", "allowed_in": "infrared", "gruneisen_parameter": 0.04, "slope_cm-1_per_GPa": 3.5, "kinetic_energy_and_motion": "C 70%, N 30%; stretches C–N antisymmetrically"}], "bulk_modulus_GPa": 22, "percent_change_of_axes_for_1_percent_of_volume": {"a": 0.74, "b": 0.07, "c": 0.2}}, "structure": {"cell": {"a": 5.46, "b": 13.506, "c": 5.561}, "sites": [["Sn", "8e", 0.0476, 0.1505, 0.4651], ["C", "4a", 0, 0, 0], ["O", "4c", 0.25, 0.25, 0.2504], ["N", "8e", 0.1231, 0.0665, 0.0874]], "relaxed_in": "r²SCAN", "starting_structure": "a calculated one from the Materials Cloud three-dimensional crystals database, as copied in the data set Massive Atomic Diversity"}, "ground_state": {"method": "r²SCAN", "program": "dft", "energy_above_hull_meV_per_atom": 78, "magnetic_order": "none"}, "notes_on_the_results": {"notes": ["A separate calculation of its harmonic spectrum, by frozen waves, found no imaginary mode at its own wavevectors."]}, "run_times": {"this_property": ["r²SCAN relaxation in a fixed cell, 6 runs (24 atoms, 100 k-points): from 17 s (2 steps) to 29 s (5 steps) on 16 vCPUs (AMD EPYC), summing to 2.3 min.", "r²SCAN DFPT Γ-point phonons with their ground state, 3 runs (24 atoms, 40 k-points): 61 to 66 s each on 16 vCPUs (AMD EPYC), summing to 3.2 min.", "Together these used 87 vCPU-minutes."]}}